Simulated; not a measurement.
{"material": "amorphous SiO₂/largely crystalline HfO₂ with an oxide layer of 50% Sr and 50% V", "family": "dipole layers between amorphous silica and largely crystalline hafnia", "design": {"dopant": "V", "codopant": "Sr", "share": 50}, "added_cations_1e14_per_cm2": {"Sr": 3.63, "V": 3.63}, "method": "Learned potentials made this structure. NEP89 quenched the two films, and PET-MAD relaxed them, and then, with every mass set to 25 u, melted the middle of the stack at 5000 K, held it at 3200 K for 4.5 ps, cooled it to 1400 K in 9 ps and then to 100 K, and relaxed it. r²SCAN at 500 eV (PAW, Γ point, dipole correction) then relaxed it for up to 12 steps, towards 0.12 eV/Å. Atoms tagged 0 stayed where the potentials put them, and those tagged 2 moved as one body. The undoped stacks' and crystalline oxides' values were calculated beforehand in the DFT code, with the same PAW files. A threshold shift is the vacuum step of a blank, which is the same stack with a layer of HfO₂, less this stack's.", "check_against_measurements": "This method missed its check: for six elements, differences between mean shifts were 0.32 V off, where 0.25 was allowed and predicting no change gives 0.44. That supports a large change's direction, and not its size. The other quantities are unchecked. Measured with Sr alone, in other stacks: the most negative of five caps of unknown dose (Kirsch et al., Applied Physics Letters, 2008), whose shifts were 0.25 to 0.6 V in size (Sivasubramani et al., VLSI Symposium 2007). No measured shift was compared for V.", "limits": "There is no silicon channel, gate metal or fixed charge, and the layer was put at the interface by hand. The potentials have no explicit long-range electrostatics. PET-MAD's energies favour large dipoles more than r²SCAN's do, so it probably exaggerates differences between layers. The slab's free faces can set its gap. The melt's height is fixed by an assumed volume for each oxide, which the added thickness mostly repeats.", "note": "This is one small glass. Its step scatters from glass to glass by 0.6 to 1.2 V, depending on the layer, so only the mean of many is a prediction. A state's shares are as the DFT code divides it among the atoms, and another division would give other shares.", "zero_of_the_shifts": "The blank only adds HfO₂ to HfO₂, which should shift nothing, yet its vacuum step lies 0.26 ± 0.05 V from that of the stack with no layer, for an unknown cause. So the zero of these shifts is unsure by about that much, and those from the blank were mostly more negative than the measured ones.", "threshold_shift_of_all_cells_V": {"mean": -0.648, "standard_error": 0.08, "cells": 126, "mean_from_the_stack_with_no_layer": -0.387}, "r2SCAN": {"vacuum_step_hafnia_less_silica_eV": -1.255, "slab_gap_eV": 2.152, "highest_filled_state_shares": {"Si": 0.04, "O": 0.94, "Hf": 0.0, "V": 0.01, "Sr": 0.01}, "lowest_empty_state_shares": {"Si": 0.0, "O": 0.24, "Hf": 0.03, "V": 0.72, "Sr": 0.0}, "threshold_shift_V": -0.662, "largest_force_left_eV_per_angstrom": 0.141, "dopants": {"Sr": {"effective_coordination_number": 5.38, "oxygen_bond_angstrom": 2.555, "share_of_its_oxygens_on_Si": 0.26, "share_of_its_oxygens_on_Hf": 0.47}, "V": {"effective_coordination_number": 3.94, "oxygen_bond_angstrom": 1.746, "share_of_its_oxygens_on_Si": 0.06, "share_of_its_oxygens_on_Hf": 0.67}}, "Si_O_Si_bridges": 46, "oxygens_on_one_Si": 4, "O_O_bonds": 0}, "structure_from_the_learned_potentials": {"cell_angstrom": [10.5, 10.5, 29.0], "elements": "Si Si O O Si O Si O O O O O Si O O O Si O O O O Si O O Si O O O O O Si O O O O O O Si O O Si O O O Si O O O O O O Si O Si O O O Si O Si Si O Si Si Si Si Si O Si O Si O O O O Hf O Hf O O Hf O O Hf Hf Hf O Hf Hf O Hf O O O O O O O O Hf Hf O O O Hf Hf O Hf O O O O O Hf O O Hf Hf O O O Hf O O O O O Hf O O O Hf Hf O O O O Hf Hf Hf O O O O O O V V O Sr O O O O Sr Sr O V Sr O V O O O O O", "tags": "1110110010101001010011110011100110001110111001110010000001111010000001102221222211111211211112222121222122122211211222111121112111222122112121211111111111111111111111", "positions_angstrom": [[8.151, 4.662, 12.727], [0.236, 3.378, 11.631], [9.78, 7.708, 9.685], [8.092, 8.083, 7.508], [0.11, 2.476, 8.8], [6.898, 3.814, 13.367], [3.524, 4.917, 7.533], [3.116, 3.634, 6.589], [1.931, 8.873, 9.602], [4.098, 6.416, 5.041], [4.065, 3.102, 11.088], [0.769, 2.7, 5.612], [0.682, 8.237, 10.422], [2.774, 8.664, 6.011], [2.64, 6.227, 7.174], [7.656, 1.68, 9.474], [5.498, 5.743, 5.674], [0.036, 3.543, 10.012], [1.29, 6.825, 5.086], [4.812, 10.078, 5.605], [4.51, 8.699, 10.199], [4.188, 4.584, 10.415], [9.39, 3.639, 12.47], [3.455, 0.545, 10.473], [6.309, 0.128, 5.8], [5.06, 5.32, 7.18], [6.263, 8.565, 12.37], [3.547, 5.701, 11.378], [3.305, 4.56, 9.064], [6.863, 2.955, 7.243], [2.055, 2.389, 6.568], [5.14, 1.925, 8.992], [1.164, 7.026, 11.378], [10.346, 6.828, 7.427], [1.585, 2.335, 8.126], [8.13, 5.674, 8.521], [0.12, 9.54, 11.294], [7.293, 0.707, 10.735], [5.914, 1.247, 11.425], [6.619, 6.899, 5.617], [10.203, 0.613, 11.062], [10.281, 1.006, 9.475], [6.689, 7.251, 10.046], [3.594, 10.123, 8.04], [2.75, 7.057, 5.78], [1.371, 4.42, 12.063], [5.733, 4.827, 9.923], [6.954, 9.749, 10.144], [6.418, 1.572, 5.04], [9.166, 7.465, 5.186], [8.644, 0.629, 11.63], [3.431, 10.082, 6.434], [10.021, 4.987, 5.675], [7.791, 7.989, 5.9], [2.642, 0.963, 6.07], [6.151, 4.342, 5.066], [6.517, 0.387, 7.384], [2.112, 5.888, 12.195], [8.55, 5.892, 13.679], [3.366, 9.666, 9.577], [4.609, 1.698, 10.517], [9.66, 3.036, 7.595], [7.094, 5.699, 9.892], [9.029, 7.041, 8.347], [10.364, 6.546, 5.816], [6.956, 3.012, 5.61], [6.589, 1.735, 8.27], [8.534, 3.008, 5.213], [9.867, 3.431, 6.021], [0.544, 1.761, 11.85], [6.031, 8.548, 10.78], [7.341, 9.453, 5.347], [5.967, 7.445, 23.954], [8.36, 9.194, 21.946], [3.16, 0.444, 23.901], [5.553, 0.511, 18.702], [5.638, 2.195, 22.143], [9.776, 0.441, 22.432], [5.967, 0.445, 23.954], [3.11, 9.196, 21.944], [0.27, 7.413, 18.638], [8.235, 8.863, 15.289], [6.833, 2.01, 18.201], [2.961, 2.26, 19.84], [0.276, 3.973, 18.611], [7.111, 9.194, 23.531], [1.738, 3.934, 19.993], [8.134, 2.186, 19.806], [4.525, 7.445, 22.427], [1.531, 9.091, 18.152], [2.893, 9.254, 19.743], [10.442, 7.478, 16.518], [1.705, 2.241, 18.045], [5.638, 5.694, 22.142], [3.109, 2.196, 21.945], [0.718, 0.441, 23.957], [3.109, 5.698, 21.945], [4.347, 2.257, 18.351], [8.408, 3.946, 23.906], [8.104, 5.714, 19.841], [1.863, 5.692, 23.532], [5.967, 3.946, 23.956], [0.388, 9.193, 22.144], [3.191, 4.022, 16.346], [7.112, 5.694, 23.532], [1.863, 2.192, 23.532], [5.14, 7.631, 16.921], [7.112, 2.194, 23.532], [0.717, 3.943, 23.96], [3.158, 3.944, 23.9], [6.904, 6.027, 18.043], [1.779, 7.502, 20.085], [8.359, 2.196, 21.948], [5.598, 3.856, 18.217], [1.567, 5.774, 18.249], [3.159, 7.445, 23.903], [9.775, 7.442, 22.432], [4.526, 3.946, 22.428], [4.263, 0.448, 20.316], [9.485, 3.941, 20.293], [4.445, 5.623, 18.39], [2.958, 5.719, 19.789], [0.387, 5.692, 22.145], [3.265, 8.992, 15.316], [8.375, 2.892, 15.402], [9.505, 7.38, 20.286], [0.387, 2.193, 22.147], [2.416, 10.188, 16.455], [4.232, 3.935, 20.304], [1.696, 0.495, 19.909], [0.719, 7.442, 23.957], [1.864, 9.191, 23.531], [9.775, 3.942, 22.433], [4.304, 7.612, 19.893], [8.408, 7.445, 23.906], [8.408, 0.443, 23.904], [9.652, 2.177, 18.419], [7.953, 9.131, 19.886], [4.527, 0.446, 22.429], [0.107, 0.357, 18.612], [5.638, 9.195, 22.141], [6.974, 0.449, 20.177], [8.359, 5.696, 21.947], [6.152, 1.365, 14.956], [9.52, 5.621, 18.349], [9.463, 0.438, 20.301], [5.646, 7.23, 18.42], [6.809, 2.912, 14.974], [6.378, 9.124, 18.477], [8.677, 5.388, 16.015], [6.139, 3.972, 16.278], [2.421, 1.495, 15.528], [3.813, 10.089, 17.949], [9.399, 9.167, 18.453], [5.689, 9.427, 14.649], [2.741, 6.53, 15.888], [0.236, 10.411, 16.478], [1.981, 2.936, 16.396], [8.753, 8.102, 12.762], [0.503, 3.854, 16.426], [9.89, 8.961, 15.696], [6.981, 3.991, 19.737], [2.338, 6.284, 13.686], [0.105, 8.86, 14.244], [6.944, 7.362, 20.11], [7.907, 5.288, 11.221]]}, "structure_after_r2SCAN": {"cell_angstrom": [10.5, 10.5, 29.0], "elements": "Si Si O O Si O Si O O O O O Si O O O Si O O O O Si O O Si O O O O O Si O O O O O O Si O O Si O O O Si O O O O O O Si O Si O O O Si O Si Si O Si Si Si Si Si O Si O Si O O O O Hf O Hf O O Hf O O Hf Hf Hf O Hf Hf O Hf O O O O O O O O Hf Hf O O O Hf Hf O Hf O O O O O Hf O O Hf Hf O O O Hf O O O O O Hf O O O Hf Hf O O O O Hf Hf Hf O O O O O O V V O Sr O O O O Sr Sr O V Sr O V O O O O O", "tags": "1110110010101001010011110011100110001110111001110010000001111010000001102221222211111211211112222121222122122211211222111121112111222122112121211111111111111111111111", "positions_angstrom": [[8.231, 4.583, 12.598], [0.325, 3.329, 11.619], [9.793, 7.699, 9.664], [8.092, 8.083, 7.508], [0.112, 2.474, 8.788], [7.035, 3.725, 13.355], [3.524, 4.917, 7.533], [3.116, 3.634, 6.589], [2.035, 8.782, 9.567], [4.098, 6.416, 5.041], [4.127, 3.076, 11.078], [0.769, 2.7, 5.612], [0.741, 8.184, 10.336], [2.774, 8.664, 6.011], [2.64, 6.227, 7.174], [7.674, 1.662, 9.456], [5.498, 5.743, 5.674], [0.052, 3.519, 10.017], [1.29, 6.825, 5.086], [4.812, 10.078, 5.605], [4.63, 8.63, 10.104], [4.192, 4.559, 10.386], [9.536, 3.616, 12.53], [3.533, 0.465, 10.496], [6.309, 0.128, 5.8], [5.06, 5.32, 7.18], [6.316, 8.716, 12.36], [3.599, 5.686, 11.371], [3.27, 4.537, 9.059], [6.863, 2.955, 7.243], [2.055, 2.389, 6.568], [5.153, 1.909, 9.003], [1.175, 6.936, 11.253], [10.346, 6.828, 7.427], [1.585, 2.335, 8.126], [8.13, 5.674, 8.521], [0.195, 9.516, 11.147], [7.351, 0.655, 10.689], [5.976, 1.18, 11.415], [6.619, 6.899, 5.617], [10.264, 0.581, 11.002], [10.28, 0.994, 9.425], [6.861, 7.161, 10.29], [3.594, 10.123, 8.04], [2.75, 7.057, 5.78], [1.492, 4.348, 12.012], [5.684, 4.878, 9.827], [7.051, 9.691, 10.082], [6.418, 1.572, 5.04], [9.166, 7.465, 5.186], [8.704, 0.571, 11.591], [3.431, 10.082, 6.434], [10.021, 4.987, 5.675], [7.791, 7.989, 5.9], [2.642, 0.963, 6.07], [6.151, 4.342, 5.066], [6.517, 0.387, 7.384], [2.132, 5.863, 12.122], [8.54, 5.991, 13.303], [3.445, 9.607, 9.562], [4.651, 1.655, 10.529], [9.66, 3.036, 7.595], [7.118, 5.612, 9.875], [9.029, 7.041, 8.347], [10.364, 6.546, 5.816], [6.956, 3.012, 5.61], [6.589, 1.735, 8.27], [8.534, 3.008, 5.213], [9.867, 3.431, 6.021], [0.619, 1.706, 11.799], [6.113, 8.529, 10.785], [7.341, 9.453, 5.347], [6.404, 8.296, 23.386], [8.796, 10.045, 21.379], [3.596, 1.295, 23.334], [5.985, 1.42, 17.862], [6.075, 3.046, 21.575], [10.213, 1.292, 21.864], [6.403, 1.296, 23.387], [3.546, 10.046, 21.377], [0.675, 8.266, 18.109], [8.516, 9.341, 14.937], [7.239, 3.082, 17.726], [3.374, 3.017, 19.262], [0.687, 4.814, 18.062], [7.547, 10.045, 22.964], [2.191, 4.724, 19.391], [8.551, 3.048, 19.275], [4.962, 8.296, 21.86], [1.906, 9.966, 17.637], [3.343, 10.14, 19.169], [10.921, 8.267, 16.019], [2.082, 2.926, 17.447], [6.075, 6.545, 21.574], [3.546, 3.047, 21.377], [1.154, 1.292, 23.39], [3.546, 6.549, 21.378], [4.74, 3.129, 17.809], [8.844, 4.796, 23.338], [8.528, 6.556, 19.317], [2.299, 6.543, 22.965], [6.403, 4.797, 23.388], [0.824, 10.044, 21.577], [3.51, 4.714, 15.851], [7.549, 6.545, 22.965], [2.299, 3.043, 22.964], [5.573, 8.379, 16.386], [7.548, 3.044, 22.965], [1.154, 4.794, 23.392], [3.594, 4.795, 23.333], [7.204, 6.706, 17.618], [2.218, 8.353, 19.518], [8.796, 3.046, 21.38], [5.97, 4.791, 17.958], [1.923, 6.6, 17.725], [3.596, 8.296, 23.336], [10.211, 8.293, 21.865], [4.963, 4.796, 21.86], [4.704, 1.276, 19.692], [9.939, 4.802, 19.743], [4.728, 6.5, 17.824], [3.316, 6.556, 19.246], [0.824, 6.543, 21.578], [3.509, 9.663, 14.806], [8.635, 3.36, 15.362], [9.923, 8.229, 19.738], [0.823, 3.044, 21.58], [2.724, 10.964, 15.873], [4.684, 4.792, 19.735], [2.096, 1.319, 19.391], [1.155, 8.293, 23.389], [2.3, 10.042, 22.964], [10.212, 4.793, 21.866], [4.748, 8.464, 19.349], [8.845, 8.296, 23.339], [8.845, 1.294, 23.337], [10.049, 3.02, 17.889], [8.343, 10.008, 19.311], [4.963, 1.297, 21.862], [0.509, 1.205, 18.05], [6.074, 10.046, 21.574], [7.389, 1.313, 19.429], [8.796, 6.547, 21.38], [6.304, 1.741, 15.652], [9.899, 6.45, 17.803], [9.876, 1.261, 19.743], [6.041, 8.094, 17.941], [7.041, 3.293, 15.12], [6.739, 9.918, 17.906], [8.922, 5.898, 15.628], [6.434, 4.739, 15.876], [2.703, 2.251, 14.887], [4.177, 10.933, 17.333], [9.769, 9.999, 17.874], [5.998, 9.97, 14.503], [3.13, 7.219, 15.492], [0.554, 11.158, 15.899], [2.28, 3.673, 15.8], [8.807, 8.288, 12.573], [0.807, 4.62, 15.93], [10.193, 9.655, 15.222], [7.401, 4.854, 19.438], [2.252, 6.359, 13.593], [0.283, 9.505, 13.726], [7.356, 8.217, 19.528], [7.91, 4.838, 11.026]]}, "run_times": ["melt and quench of 2 cells with the learned potential PET-MAD, 64 runs (166 atoms): 2,007 to 5,670 s each on 4 vCPUs (AMD EPYC, Intel Xeon).", "r²SCAN relaxation, 128 runs (166 atoms): 115 to 1,144 s each on 16 vCPUs (AMD EPYC, Intel Xeon).", "HSE06 single point, 4 runs (166 atoms): 723 to 1,045 s each on 16 vCPUs (AMD EPYC, Intel Xeon)."]}